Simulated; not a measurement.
{"material": "amorphous Zr₆₅Ti₃₅ oxide", "family": "amorphous high-κ oxides", "design": {"base": "Ti", "second": "Zr", "second_percent": 65, "third": null, "third_percent": 0, "fourth": null, "fourth_percent": 0, "nitrogen": 0}, "nominal_atomic_percent": {"O": 66.67, "Ti": 11.67, "Zr": 21.67}, "method": "One cell of this glass, which learned potentials quenched from the melt and DFT then relaxed. One cell's values scatter about the glass's. Springs kept the hot anions from pairing. So fast a quench leaves more disorder than a real glass has, and the composition may really crystallise or unmix. VASP then calculated the cells in r²SCAN+rVV10 at one k-point, without spin. A cell counts as relaxed if no force is over 0.15 eV/Å. A learned potential proposes how the ions follow a strain or a field, and directions in which it slides are pinned. That can leave one cell's modulus a fifth too high. The moduli are Voigt's averages, an upper bound. Neighbours are counted within 1.32 times the cation's usual distance to its three nearest anions, and their means are over the cations. The mean bond length averages each kind of bond's median. The formation energy is from the elements' crystals and molecules, whose runs had their own cutoff and k-meshes, with no correction. The electrons' responses are plain r²SCAN's. The spectrum is of independent electrons on a finer mesh, with the empty bands raised by HSE06's shift. Tauc's line is fitted where α is 30,000 to 200,000 per cm, and no gap is given where it ends well below the cells' lowest transitions. The index is at 633 nm, from ε∞ in a finite field, with that spectrum's dispersion.", "check_against_measurements": {"summary": "Against measurements on dense films and bulk glasses of oxides and oxynitrides, this method's mean error, and its root-mean-square error in a change, were: density 1% low and 5% (45 cases); Young's modulus 18% low and 21% (29 cases); index 1% high and 3% (34 cases); dielectric constant κ 3% low and 37% (76 cases); Tauc gap 13% low and 23% (31 cases, and 1 with no value). Over amorphous materials of all sorts, they were 1% high and 2% for 50 bond lengths, and 1% high and 13% for 53 coordination numbers. No formation energy or thermal conductivity was compared.", "properties": {"density": {"bar": "met", "least_change_taken_as_resolved": "12%"}, "Young's modulus": {"bar": "missed, with an error in a change of 21% (23% among films), against a bar of 11% and 64% for predicting no change", "least_change_taken_as_resolved": "26%"}, "refractive index": {"bar": "missed, with an error in a change of 4.1% among films, against a bar of 3.5% and 19% for predicting no change", "least_change_taken_as_resolved": "7%"}, "dielectric constant κ": {"bar": "missed, with an error in a change of 37% (45% among films), against a bar of 15% and 90% for predicting no change", "least_change_taken_as_resolved": "57%"}, "Tauc gap": {"bar": "missed, with an error in a change of 23%, against a bar of 9% and 39% for predicting no change", "least_change_taken_as_resolved": "26%"}, "mean bond length": {"bar": "missed, with an error in a change of 2.7% among films, against a bar of 2% and 22% for predicting no change", "least_change_taken_as_resolved": "4%"}, "mean coordination number": {"bar": "missed, with an error in a change of 13% (15% among films), against a bar of 10% and 69% for predicting no change", "least_change_taken_as_resolved": "17%"}}}, "known_limit": "In the comparison with measurements, five of nine films with much La or Zr had a calculated κ of 1.6 to 1.8 times the measured one, though two of LaLuO₃ had a third too little. So a rise in κ that comes from adding either may not be real.", "atoms_in_the_cell": {"O": 68, "Ti": 12, "Zr": 22}, "density_g_per_cm3": 5.106, "youngs_modulus_gpa": 153.881, "mean_coordination": 6.559, "mean_bond_length_angstrom": 2.088, "formation_energy_ev_per_atom": -3.544, "bulk_modulus_gpa": 134.363, "shear_modulus_gpa": 58.773, "failures": [], "structure_from_the_learned_potential": {"cubic_cell_side_angstrom": 10.614, "positions_angstrom": {"O": [[3.845, 1.188, 10.419], [3.951, 9.245, 0.899], [6.219, 1.419, 6.767], [9.594, 7.869, 7.978], [0.448, 2.41, 6.422], [5.059, 8.219, 7.127], [4.671, 3.012, 7.762], [4.586, 10.488, 5.77], [9.519, 10.083, 6.232], [4.503, 2.754, 4.379], [1.74, 7.128, 5.246], [9.858, 1.29, 4.593], [9.027, 4.832, 3.817], [1.502, 10.058, 10.238], [0.133, 9.08, 1.853], [6.132, 6.611, 2.442], [7.3, 9.731, 4.91], [4.336, 6.224, 5.764], [1.929, 0.307, 2.315], [8.699, 1.824, 7.724], [6.555, 9.236, 1.285], [0.5, 4.848, 5.629], [7.404, 9.862, 7.476], [2.097, 2.55, 0.969], [10.598, 5.279, 8.586], [3.802, 5.995, 3.351], [8.236, 4.133, 8.964], [2.615, 1.076, 7.492], [2.497, 8.379, 2.94], [8.997, 2.009, 0.423], [8.615, 3.229, 5.754], [8.541, 10.285, 2.478], [10.502, 2.431, 2.472], [4.234, 5.701, 0.539], [1.829, 3.636, 3.69], [2.617, 3.42, 9.135], [6.405, 4.676, 4.132], [5.794, 3.356, 10.124], [4.616, 5.651, 8.409], [8.978, 5.551, 6.801], [2.26, 5.859, 7.271], [6.192, 1.117, 1.388], [6.969, 1.606, 3.971], [10.19, 7.51, 10.399], [1.623, 4.858, 0.41], [7.772, 6.782, 0.339], [0.251, 0.085, 8.269], [2.169, 7.485, 0.648], [0.906, 6.17, 2.726], [1.477, 8.058, 8.168], [8.997, 7.387, 2.649], [9.196, 9.903, 10.072], [9.813, 7.559, 5.34], [7.23, 7.051, 8.107], [0.711, 9.816, 4.301], [4.432, 0.394, 3.096], [9.677, 5.043, 0.854], [6.969, 6.839, 5.433], [5.114, 10.074, 9.023], [7.236, 3.693, 1.859], [7.195, 1.297, 9.531], [0.145, 2.383, 9.382], [2.415, 1.158, 4.788], [4.514, 3.16, 2.007], [2.358, 9.426, 6.145], [4.99, 8.462, 3.823], [6.554, 4.585, 6.818], [2.967, 3.702, 6.139]], "Ti": [[5.635, 10.01, 7.31], [7.896, 4.919, 5.403], [9.098, 1.027, 9.419], [2.011, 9.313, 1.236], [7.084, 2.391, 0.526], [3.34, 4.397, 7.794], [5.993, 3.065, 3.333], [5.83, 6.272, 7.234], [5.068, 10.521, 0.156], [5.454, 6.7, 4.196], [0.196, 8.976, 9.102], [0.738, 6.3, 0.905]], "Zr": [[7.959, 5.654, 2.122], [3.139, 9.855, 4.218], [3.777, 3.824, 0.251], [10.432, 3.329, 4.397], [8.233, 8.339, 6.384], [0.31, 7.833, 3.667], [9.885, 3.602, 7.565], [2.039, 1.3, 9.321], [4.087, 1.848, 6.154], [2.974, 2.081, 2.886], [2.52, 5.214, 4.826], [6.408, 10.266, 3.116], [0.169, 3.32, 0.652], [3.088, 7.747, 6.873], [6.635, 2.934, 8.22], [8.565, 8.662, 1.069], [8.758, 6.167, 9.249], [4.104, 7.223, 1.711], [10.388, 0.365, 2.846], [0.782, 0.37, 6.174], [8.08, 0.88, 5.804], [0.284, 6.53, 6.865]]}}, "structure_relaxed_by_dft": {"cubic_cell_side_angstrom": 10.606, "positions_angstrom": {"O": [[3.862, 1.201, 10.406], [3.94, 9.248, 0.872], [6.208, 1.413, 6.76], [9.587, 7.874, 7.982], [0.448, 2.41, 6.416], [5.061, 8.21, 7.128], [4.659, 3.01, 7.749], [4.592, 10.482, 5.744], [9.511, 10.077, 6.227], [4.488, 2.752, 4.365], [1.742, 7.137, 5.235], [9.844, 1.293, 4.59], [9.02, 4.821, 3.82], [1.512, 10.033, 10.229], [0.132, 9.085, 1.849], [6.15, 6.612, 2.45], [7.274, 9.719, 4.936], [4.333, 6.224, 5.759], [1.928, 0.302, 2.319], [8.677, 1.811, 7.709], [6.533, 9.217, 1.301], [0.498, 4.848, 5.627], [7.4, 9.857, 7.502], [2.073, 2.507, 0.923], [10.602, 5.284, 8.591], [3.813, 5.992, 3.339], [8.229, 4.126, 8.957], [2.612, 1.081, 7.496], [2.505, 8.375, 2.927], [8.997, 1.978, 0.42], [8.606, 3.231, 5.755], [8.523, 10.261, 2.505], [10.486, 2.431, 2.461], [4.264, 5.698, 0.537], [1.823, 3.636, 3.672], [2.612, 3.419, 9.121], [6.401, 4.669, 4.126], [5.788, 3.345, 10.113], [4.61, 5.635, 8.401], [8.975, 5.549, 6.807], [2.259, 5.858, 7.251], [6.2, 1.116, 1.398], [6.954, 1.607, 3.979], [10.192, 7.511, 10.401], [1.639, 4.845, 0.432], [7.767, 6.783, 0.345], [0.239, 0.079, 8.271], [2.184, 7.47, 0.647], [0.921, 6.163, 2.728], [1.471, 8.046, 8.165], [9.007, 7.376, 2.652], [9.182, 9.893, 10.078], [9.8, 7.548, 5.335], [7.231, 7.032, 8.112], [0.708, 9.809, 4.303], [4.421, 0.401, 3.076], [9.667, 5.047, 0.835], [6.96, 6.83, 5.436], [5.103, 10.071, 9.014], [7.233, 3.686, 1.856], [7.182, 1.289, 9.528], [0.137, 2.392, 9.354], [2.408, 1.159, 4.784], [4.498, 3.157, 1.993], [2.364, 9.433, 6.154], [4.981, 8.459, 3.814], [6.542, 4.583, 6.807], [2.961, 3.704, 6.12]], "Ti": [[5.635, 10.006, 7.303], [7.876, 4.923, 5.42], [9.09, 1.009, 9.395], [2.007, 9.308, 1.245], [7.09, 2.381, 0.523], [3.326, 4.394, 7.774], [5.976, 3.061, 3.327], [5.823, 6.288, 7.243], [5.074, 10.526, 0.159], [5.449, 6.695, 4.195], [0.18, 8.957, 9.097], [0.764, 6.297, 0.908]], "Zr": [[7.969, 5.639, 2.117], [3.139, 9.849, 4.213], [3.788, 3.83, 0.23], [10.421, 3.337, 4.391], [8.231, 8.354, 6.375], [0.32, 7.831, 3.676], [9.879, 3.6, 7.556], [2.025, 1.294, 9.33], [4.077, 1.843, 6.15], [2.958, 2.075, 2.874], [2.52, 5.217, 4.81], [6.39, 10.254, 3.128], [0.168, 3.318, 0.639], [3.079, 7.748, 6.876], [6.618, 2.936, 8.213], [8.556, 8.649, 1.08], [8.764, 6.159, 9.253], [4.135, 7.234, 1.701], [10.363, 0.373, 2.846], [0.787, 0.369, 6.168], [8.072, 0.897, 5.801], [0.284, 6.526, 6.862]]}}, "run_times": ["melt and quench on the learned potential PET-MAD-S 1.6 (with VASP's single points, to correct its pressure), 6 runs (99 to 102 atoms): 5,709 to 8,963 s each on 4 vCPUs (AMD EPYC, Intel Xeon).", "r²SCAN+rVV10 relaxation in VASP, 6 runs (99 to 102 atoms): 430 to 715 s each on 16 vCPUs (AMD EPYC, Intel Xeon).", "r²SCAN response to a field in VASP, 4 runs (99 to 102 atoms): 1,549 to 2,979 s each on 16 vCPUs (AMD EPYC).", "r²SCAN+rVV10 force constants in VASP, 4 runs (99 to 102 atoms): 610 to 964 s each on 16 vCPUs (AMD EPYC, Intel Xeon).", "r²SCAN+rVV10 elastic constants in VASP, 6 runs (99 to 102 atoms): 817 to 1,418 s each on 16 vCPUs (AMD EPYC, Intel Xeon).", "HSE06 levels in VASP, 4 runs (99 to 102 atoms): 257 to 445 s each on 16 vCPUs (AMD EPYC, Intel Xeon).", "r²SCAN optical spectrum in VASP, 4 runs (99 to 102 atoms): 790 to 1,382 s each on 16 vCPUs (AMD EPYC)."]}